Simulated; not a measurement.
{"series": "On fluorinated α-Al₂O₃(0001), with 10.2 F per nm², a reagent hands one H to one Al atom, and leaves with one of the surface's halogen atoms", "what_changes": "the reagent", "about": "These values are gathered from the members' own records, and the series may have further members that aren't given here. A pair of members is compared in the methods that have both. The methods disagree on it if two put it in opposite orders, each by more than any stated margin, and it's otherwise too close to tell if one is within that margin. Signs are counted likewise. A percentage is null where the mean size is within the margin. Agreement between methods doesn't show that they're right.", "quantities": [{"quantity": "the barrier from the lowest earlier minimum on the surface to the saddle, in eV", "methods_and_checks": ["A model of a step in thermal atomic layer etching. Materials and reagents are varied systematically, so this pair needn't be a known or workable etch. A star marks what is bound to the surface. Each gas is the one written molecule, though some would condense or form dimers, as those of Al and Ga do strongly. Plane-wave PAW DFT on slabs in the DFT code, with no zero-point terms. A learned potential proposed the structures, r²SCAN+rVV10 converged them, and any other method is a single point on those. This sort missed our check against the temperatures at which chlorosilanes begin to exchange Cl for F on fluoride powders, which tests only an order. Over 14 cases, the path's highest point over the free reagent in r²SCAN+rVV10 put 16 of 22 like pairs (73%) in the measured order, where the mark was 75% and chance gives 50%. No other reagent or sort of surface was tested. Si(CH₃)₄, which doesn't react, lay above SiCl₄ on 5 of the 5 fluorides that have both values, where the mark was 5 of 6. No single step's measured barrier was found. RPBE has no dispersion term, so can put a state that dispersion binds, as it does a large adsorbed molecule, far too high. The methods' agreement is therefore also counted without it. A search with twice the effort and another seed led DFT to a highest saddle or a product over 0.1 eV lower in 8 of 28 repeated cases (by up to 1.19 eV), and to another sort of outcome in 3. On bare oxides alone, it found a lower one in 4 of 7. "], "members": [{"member": "AlH(CH₃)₂", "note": "F* + AlH(CH₃)₂ → H* + AlF(CH₃)₂. Al goes to a terminal F of the same Al atom. The Al–F bond is already made at the path's start, and its forming may have a barrier. In r²SCAN+rVV10 this path's own products lie 1.4 eV above the saddle. It's on the prepared surface, which can rebuild to a lower form. Its own record lists a doubt. Its saddle is very loose, or another motion's.", "r²SCAN+rVV10": 0.23, "HSE06-D3(BJ)": 0.28, "rev-vdW-DF2": 0.21, "RPBE": 0.29, "ωB97M-V": 0.17}, {"member": "SiHCl(CH₃)₂", "note": "F* + SiHCl(CH₃)₂ → H* + SiFCl(CH₃)₂. Si goes to a terminal F of the same Al atom. It's on the prepared surface, which can rebuild to a lower form. Its own record lists a doubt.", "r²SCAN+rVV10": 0.98, "HSE06-D3(BJ)": 0.95, "rev-vdW-DF2": 0.94, "RPBE": 0.87, "ωB97M-V": 1.03}], "agreement": {"margin": 0.03, "all methods but RPBE": {"on_each_member's_sign": {"agree": 2, "disagree": 0}, "on_each_pair's_order": {"agree": 1, "disagree": 0}}, "all methods": {"on_each_member's_sign": {"agree": 2, "disagree": 0}, "on_each_pair's_order": {"agree": 1, "disagree": 0}}, "HSE06-D3(BJ) against r²SCAN+rVV10": {"on_each_member's_sign": {"agree": 2, "disagree": 0}, "on_each_pair's_order": {"agree": 1, "disagree": 0}, "mean_difference": 0.01, "mean_absolute_difference_as_percent_of_the_mean_size": 6.6, "mean_absolute_difference_in_changes_between_members_as_percent_of_their_mean_size": 10.7}, "rev-vdW-DF2 against r²SCAN+rVV10": {"on_each_member's_sign": {"agree": 2, "disagree": 0}, "on_each_pair's_order": {"agree": 1, "disagree": 0}, "mean_difference": -0.03, "mean_absolute_difference_as_percent_of_the_mean_size": 5.0, "mean_absolute_difference_in_changes_between_members_as_percent_of_their_mean_size": 2.7}, "ωB97M-V against r²SCAN+rVV10": {"on_each_member's_sign": {"agree": 2, "disagree": 0}, "on_each_pair's_order": {"agree": 1, "disagree": 0}, "mean_difference": -0.005, "mean_absolute_difference_as_percent_of_the_mean_size": 9.1, "mean_absolute_difference_in_changes_between_members_as_percent_of_their_mean_size": 14.7}, "RPBE against r²SCAN+rVV10": {"on_each_member's_sign": {"agree": 2, "disagree": 0}, "on_each_pair's_order": {"agree": 1, "disagree": 0}, "mean_difference": -0.025, "mean_absolute_difference_as_percent_of_the_mean_size": 14.0, "mean_absolute_difference_in_changes_between_members_as_percent_of_their_mean_size": 22.7}}}, {"quantity": "the largest rise on the whole way from the reactants to the products, any desorption included, in eV", "methods_and_checks": ["A model of a step in thermal atomic layer etching. Materials and reagents are varied systematically, so this pair needn't be a known or workable etch. A star marks what is bound to the surface. Each gas is the one written molecule, though some would condense or form dimers, as those of Al and Ga do strongly. Plane-wave PAW DFT on slabs in the DFT code, with no zero-point terms. A learned potential proposed the structures, r²SCAN+rVV10 converged them, and any other method is a single point on those. This sort missed our check against the temperatures at which chlorosilanes begin to exchange Cl for F on fluoride powders, which tests only an order. Over 14 cases, the path's highest point over the free reagent in r²SCAN+rVV10 put 16 of 22 like pairs (73%) in the measured order, where the mark was 75% and chance gives 50%. No other reagent or sort of surface was tested. Si(CH₃)₄, which doesn't react, lay above SiCl₄ on 5 of the 5 fluorides that have both values, where the mark was 5 of 6. No single step's measured barrier was found. RPBE has no dispersion term, so can put a state that dispersion binds, as it does a large adsorbed molecule, far too high. The methods' agreement is therefore also counted without it. A search with twice the effort and another seed led DFT to a highest saddle or a product over 0.1 eV lower in 8 of 28 repeated cases (by up to 1.19 eV), and to another sort of outcome in 3. On bare oxides alone, it found a lower one in 4 of 7. "], "members": [{"member": "AlH(CH₃)₂", "note": "F* + AlH(CH₃)₂ → H* + AlF(CH₃)₂. Al goes to a terminal F of the same Al atom. The Al–F bond is already made at the path's start, and its forming may have a barrier. In r²SCAN+rVV10 this path's own products lie 1.4 eV above the saddle. It's on the prepared surface, which can rebuild to a lower form. Its own record lists a doubt.", "r²SCAN+rVV10": 1.98, "HSE06-D3(BJ)": 1.92, "rev-vdW-DF2": 1.64, "RPBE": 0.88, "ωB97M-V": 1.92}, {"member": "SiHCl(CH₃)₂", "note": "F* + SiHCl(CH₃)₂ → H* + SiFCl(CH₃)₂. Si goes to a terminal F of the same Al atom. It's on the prepared surface, which can rebuild to a lower form. Its own record lists a doubt.", "r²SCAN+rVV10": 1.01, "HSE06-D3(BJ)": 1.04, "rev-vdW-DF2": 0.94, "RPBE": 1.01, "ωB97M-V": 1.03}], "agreement": {"margin": 0.03, "all methods but RPBE": {"on_each_member's_sign": {"agree": 2, "disagree": 0}, "on_each_pair's_order": {"agree": 1, "disagree": 0}}, "all methods": {"on_each_member's_sign": {"agree": 2, "disagree": 0}, "on_each_pair's_order": {"agree": 0, "disagree": 1}}, "HSE06-D3(BJ) against r²SCAN+rVV10": {"on_each_member's_sign": {"agree": 2, "disagree": 0}, "on_each_pair's_order": {"agree": 1, "disagree": 0}, "mean_difference": -0.015, "mean_absolute_difference_as_percent_of_the_mean_size": 3.0, "mean_absolute_difference_in_changes_between_members_as_percent_of_their_mean_size": 9.3}, "rev-vdW-DF2 against r²SCAN+rVV10": {"on_each_member's_sign": {"agree": 2, "disagree": 0}, "on_each_pair's_order": {"agree": 1, "disagree": 0}, "mean_difference": -0.205, "mean_absolute_difference_as_percent_of_the_mean_size": 13.7, "mean_absolute_difference_in_changes_between_members_as_percent_of_their_mean_size": 27.8}, "ωB97M-V against r²SCAN+rVV10": {"on_each_member's_sign": {"agree": 2, "disagree": 0}, "on_each_pair's_order": {"agree": 1, "disagree": 0}, "mean_difference": -0.02, "mean_absolute_difference_as_percent_of_the_mean_size": 2.7, "mean_absolute_difference_in_changes_between_members_as_percent_of_their_mean_size": 8.2}, "RPBE against r²SCAN+rVV10": {"on_each_member's_sign": {"agree": 2, "disagree": 0}, "on_each_pair's_order": {"agree": 0, "disagree": 1}, "mean_difference": -0.55, "mean_absolute_difference_as_percent_of_the_mean_size": 36.8, "mean_absolute_difference_in_changes_between_members_as_percent_of_their_mean_size": 113.4}}}, {"quantity": "the saddle's energy from the gas, in eV", "methods_and_checks": ["A model of a step in thermal atomic layer etching. Materials and reagents are varied systematically, so this pair needn't be a known or workable etch. A star marks what is bound to the surface. Each gas is the one written molecule, though some would condense or form dimers, as those of Al and Ga do strongly. Plane-wave PAW DFT on slabs in the DFT code, with no zero-point terms. A learned potential proposed the structures, r²SCAN+rVV10 converged them, and any other method is a single point on those. This sort missed our check against the temperatures at which chlorosilanes begin to exchange Cl for F on fluoride powders, which tests only an order. Over 14 cases, the path's highest point over the free reagent in r²SCAN+rVV10 put 16 of 22 like pairs (73%) in the measured order, where the mark was 75% and chance gives 50%. No other reagent or sort of surface was tested. Si(CH₃)₄, which doesn't react, lay above SiCl₄ on 5 of the 5 fluorides that have both values, where the mark was 5 of 6. No single step's measured barrier was found. RPBE has no dispersion term, so can put a state that dispersion binds, as it does a large adsorbed molecule, far too high. The methods' agreement is therefore also counted without it. A search with twice the effort and another seed led DFT to a highest saddle or a product over 0.1 eV lower in 8 of 28 repeated cases (by up to 1.19 eV), and to another sort of outcome in 3. On bare oxides alone, it found a lower one in 4 of 7. "], "members": [{"member": "AlH(CH₃)₂", "note": "F* + AlH(CH₃)₂ → H* + AlF(CH₃)₂. Al goes to a terminal F of the same Al atom. The Al–F bond is already made at the path's start, and its forming may have a barrier. In r²SCAN+rVV10 this path's own products lie 1.4 eV above the saddle. It's on the prepared surface, which can rebuild to a lower form. Its own record lists a doubt. Its saddle is very loose, or another motion's.", "r²SCAN+rVV10": -1.6, "HSE06-D3(BJ)": -1.57, "rev-vdW-DF2": -1.43, "RPBE": -0.79, "ωB97M-V": -1.6}, {"member": "SiHCl(CH₃)₂", "note": "F* + SiHCl(CH₃)₂ → H* + SiFCl(CH₃)₂. Si goes to a terminal F of the same Al atom. It's on the prepared surface, which can rebuild to a lower form. Its own record lists a doubt.", "r²SCAN+rVV10": 0.23, "HSE06-D3(BJ)": 0.18, "rev-vdW-DF2": 0.32, "RPBE": 1.01, "ωB97M-V": 0.26}], "agreement": {"margin": 0.03, "all methods but RPBE": {"on_each_member's_sign": {"agree": 2, "disagree": 0}, "on_each_pair's_order": {"agree": 1, "disagree": 0}}, "all methods": {"on_each_member's_sign": {"agree": 2, "disagree": 0}, "on_each_pair's_order": {"agree": 1, "disagree": 0}}, "HSE06-D3(BJ) against r²SCAN+rVV10": {"on_each_member's_sign": {"agree": 2, "disagree": 0}, "on_each_pair's_order": {"agree": 1, "disagree": 0}, "mean_difference": -0.01, "mean_absolute_difference_as_percent_of_the_mean_size": 4.4, "mean_absolute_difference_in_changes_between_members_as_percent_of_their_mean_size": 4.4}, "rev-vdW-DF2 against r²SCAN+rVV10": {"on_each_member's_sign": {"agree": 2, "disagree": 0}, "on_each_pair's_order": {"agree": 1, "disagree": 0}, "mean_difference": 0.13, "mean_absolute_difference_as_percent_of_the_mean_size": 14.2, "mean_absolute_difference_in_changes_between_members_as_percent_of_their_mean_size": 4.4}, "ωB97M-V against r²SCAN+rVV10": {"on_each_member's_sign": {"agree": 2, "disagree": 0}, "on_each_pair's_order": {"agree": 1, "disagree": 0}, "mean_difference": 0.015, "mean_absolute_difference_as_percent_of_the_mean_size": 1.6, "mean_absolute_difference_in_changes_between_members_as_percent_of_their_mean_size": 1.6}, "RPBE against r²SCAN+rVV10": {"on_each_member's_sign": {"agree": 2, "disagree": 0}, "on_each_pair's_order": {"agree": 1, "disagree": 0}, "mean_difference": 0.795, "mean_absolute_difference_as_percent_of_the_mean_size": 86.9, "mean_absolute_difference_in_changes_between_members_as_percent_of_their_mean_size": 1.6}}}, {"quantity": "the adsorption energy, in eV", "methods_and_checks": ["A model of a step in thermal atomic layer etching. Materials and reagents are varied systematically, so this pair needn't be a known or workable etch. A star marks what is bound to the surface. Each gas is the one written molecule, though some would condense or form dimers, as those of Al and Ga do strongly. Plane-wave PAW DFT on slabs in the DFT code, with no zero-point terms. A learned potential proposed the structures, r²SCAN+rVV10 converged them, and any other method is a single point on those. This sort missed our check against the temperatures at which chlorosilanes begin to exchange Cl for F on fluoride powders, which tests only an order. Over 14 cases, the path's highest point over the free reagent in r²SCAN+rVV10 put 16 of 22 like pairs (73%) in the measured order, where the mark was 75% and chance gives 50%. No other reagent or sort of surface was tested. Si(CH₃)₄, which doesn't react, lay above SiCl₄ on 5 of the 5 fluorides that have both values, where the mark was 5 of 6. No single step's measured barrier was found. RPBE has no dispersion term, so can put a state that dispersion binds, as it does a large adsorbed molecule, far too high. The methods' agreement is therefore also counted without it. A search with twice the effort and another seed led DFT to a highest saddle or a product over 0.1 eV lower in 8 of 28 repeated cases (by up to 1.19 eV), and to another sort of outcome in 3. On bare oxides alone, it found a lower one in 4 of 7. "], "members": [{"member": "AlH(CH₃)₂", "note": "F* + AlH(CH₃)₂ → H* + AlF(CH₃)₂. The gas is bound as an adduct, by its Al to the surface's F. It's on the prepared surface, which can rebuild to a lower form. Its own record lists a doubt.", "r²SCAN+rVV10": -1.83, "HSE06-D3(BJ)": -1.86, "rev-vdW-DF2": -1.64, "RPBE": -1.07, "ωB97M-V": -1.77}, {"member": "SiHCl(CH₃)₂", "note": "F* + SiHCl(CH₃)₂ → H* + SiFCl(CH₃)₂. It's on the prepared surface, which can rebuild to a lower form. Its own record lists a doubt.", "r²SCAN+rVV10": -0.75, "HSE06-D3(BJ)": -0.77, "rev-vdW-DF2": -0.63, "RPBE": 0.14, "ωB97M-V": -0.77}], "agreement": {"margin": 0.03, "all methods but RPBE": {"on_each_member's_sign": {"agree": 2, "disagree": 0}, "on_each_pair's_order": {"agree": 1, "disagree": 0}}, "all methods": {"on_each_member's_sign": {"agree": 1, "disagree": 1}, "on_each_pair's_order": {"agree": 1, "disagree": 0}}, "HSE06-D3(BJ) against r²SCAN+rVV10": {"on_each_member's_sign": {"agree": 2, "disagree": 0}, "on_each_pair's_order": {"agree": 1, "disagree": 0}, "mean_difference": -0.025, "mean_absolute_difference_as_percent_of_the_mean_size": 1.9, "mean_absolute_difference_in_changes_between_members_as_percent_of_their_mean_size": 0.9}, "rev-vdW-DF2 against r²SCAN+rVV10": {"on_each_member's_sign": {"agree": 2, "disagree": 0}, "on_each_pair's_order": {"agree": 1, "disagree": 0}, "mean_difference": 0.155, "mean_absolute_difference_as_percent_of_the_mean_size": 12.0, "mean_absolute_difference_in_changes_between_members_as_percent_of_their_mean_size": 6.5}, "ωB97M-V against r²SCAN+rVV10": {"on_each_member's_sign": {"agree": 2, "disagree": 0}, "on_each_pair's_order": {"agree": 1, "disagree": 0}, "mean_difference": 0.02, "mean_absolute_difference_as_percent_of_the_mean_size": 3.1, "mean_absolute_difference_in_changes_between_members_as_percent_of_their_mean_size": 7.4}, "RPBE against r²SCAN+rVV10": {"on_each_member's_sign": {"agree": 1, "disagree": 1}, "on_each_pair's_order": {"agree": 1, "disagree": 0}, "mean_difference": 0.825, "mean_absolute_difference_as_percent_of_the_mean_size": 64.0, "mean_absolute_difference_in_changes_between_members_as_percent_of_their_mean_size": 12.0}}}, {"quantity": "the reaction energy, in eV", "methods_and_checks": ["A model of a step in thermal atomic layer etching. Materials and reagents are varied systematically, so this pair needn't be a known or workable etch. A star marks what is bound to the surface. Each gas is the one written molecule, though some would condense or form dimers, as those of Al and Ga do strongly. Plane-wave PAW DFT on slabs in the DFT code, with no zero-point terms. A learned potential proposed the structures, r²SCAN+rVV10 converged them, and any other method is a single point on those. This sort missed our check against the temperatures at which chlorosilanes begin to exchange Cl for F on fluoride powders, which tests only an order. Over 14 cases, the path's highest point over the free reagent in r²SCAN+rVV10 put 16 of 22 like pairs (73%) in the measured order, where the mark was 75% and chance gives 50%. No other reagent or sort of surface was tested. Si(CH₃)₄, which doesn't react, lay above SiCl₄ on 5 of the 5 fluorides that have both values, where the mark was 5 of 6. No single step's measured barrier was found. RPBE has no dispersion term, so can put a state that dispersion binds, as it does a large adsorbed molecule, far too high. The methods' agreement is therefore also counted without it. A search with twice the effort and another seed led DFT to a highest saddle or a product over 0.1 eV lower in 8 of 28 repeated cases (by up to 1.19 eV), and to another sort of outcome in 3. On bare oxides alone, it found a lower one in 4 of 7. "], "members": [{"member": "AlH(CH₃)₂", "note": "F* + AlH(CH₃)₂ → H* + AlF(CH₃)₂. It's on the prepared surface, which can rebuild to a lower form. Its own record lists a doubt.", "r²SCAN+rVV10": -0.23, "HSE06-D3(BJ)": -0.23, "rev-vdW-DF2": -0.29, "RPBE": -0.28, "ωB97M-V": -0.26}, {"member": "SiHCl(CH₃)₂", "note": "F* + SiHCl(CH₃)₂ → H* + SiFCl(CH₃)₂. It's on the prepared surface, which can rebuild to a lower form. Its own record lists a doubt.", "r²SCAN+rVV10": 0.26, "HSE06-D3(BJ)": 0.27, "rev-vdW-DF2": 0.22, "RPBE": 0.27, "ωB97M-V": 0.22}], "agreement": {"margin": 0.03, "all methods but RPBE": {"on_each_member's_sign": {"agree": 2, "disagree": 0}, "on_each_pair's_order": {"agree": 1, "disagree": 0}}, "all methods": {"on_each_member's_sign": {"agree": 2, "disagree": 0}, "on_each_pair's_order": {"agree": 1, "disagree": 0}}, "HSE06-D3(BJ) against r²SCAN+rVV10": {"on_each_member's_sign": {"agree": 2, "disagree": 0}, "on_each_pair's_order": {"agree": 1, "disagree": 0}, "mean_difference": 0.005, "mean_absolute_difference_as_percent_of_the_mean_size": 2.0, "mean_absolute_difference_in_changes_between_members_as_percent_of_their_mean_size": 2.0}, "rev-vdW-DF2 against r²SCAN+rVV10": {"on_each_member's_sign": {"agree": 2, "disagree": 0}, "on_each_pair's_order": {"agree": 1, "disagree": 0}, "mean_difference": -0.05, "mean_absolute_difference_as_percent_of_the_mean_size": 20.4, "mean_absolute_difference_in_changes_between_members_as_percent_of_their_mean_size": 4.1}, "ωB97M-V against r²SCAN+rVV10": {"on_each_member's_sign": {"agree": 2, "disagree": 0}, "on_each_pair's_order": {"agree": 1, "disagree": 0}, "mean_difference": -0.035, "mean_absolute_difference_as_percent_of_the_mean_size": 14.3, "mean_absolute_difference_in_changes_between_members_as_percent_of_their_mean_size": 2.0}, "RPBE against r²SCAN+rVV10": {"on_each_member's_sign": {"agree": 2, "disagree": 0}, "on_each_pair's_order": {"agree": 1, "disagree": 0}, "mean_difference": -0.02, "mean_absolute_difference_as_percent_of_the_mean_size": 12.2, "mean_absolute_difference_in_changes_between_members_as_percent_of_their_mean_size": 12.2}}}]}